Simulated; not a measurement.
{"step": "Si–H + H on an anion → bare Si + H₂, in a cell of charge +1", "site": "a dangling bond on Si, backed by three C", "place": "0.8 Å into the 4H-SiC from interface 1, the Si face, (0001), of 4H-SiC under Al₂O₃", "stack": "Al₂O₃ on 4H-SiC(0001)", "series": ["H that takes the H off one passivated site (at H158, a dangling bond on Si, backed by three C) in a stack of Al₂O₃ on 4H-SiC(0001), by that H", "the step X–H + H on an anion → bare X + H₂, in a cell of charge +1 (X is the site's own atom), at the dangling bonds in a stack of Al₂O₃ on 4H-SiC(0001)"], "model": "The clean cell has 285 atoms and is 11.1 × 11.1 Å in the plane. It repeats 12 Å of 4H-SiC and 12 Å of amorphous Al₂O₃, with no vacuum. The cell is a periodic stack of 12 Å of 4H-SiC(0001), at its own r²SCAN lattice in the plane, and 12 Å of amorphous Al₂O₃, of about 3.1 g/cm³. The channel's two faces have 13 Si–O, 7 C–Al, 6 C–O, 2 C–H and 2 Si–H bonds. The film has just enough oxygen to close every shell. The learned potentials NEP89 and PET-MAD melted the film and cooled it over about 90 ps, with restraints that kept the faces' chosen bonds, the layers and a small dipole, and kept it from crystallising. It was chosen from several such quenches for a clean gap and a weak field in the channel, in r²SCAN. r²SCAN made and undid 12 defects in it, to let it settle, and relaxed its atoms and its period. A real interface has many local structures, and this is only one model. The disorder of so small a cell leaves a built-in field of about 0.9 V/nm in the film, in HSE06, which shifts its levels with depth.", "method": "Plane-wave PAW DFT in our DFT code, with waves that fade out about a cutoff of 510 eV and end at 561, the one k-point (¼, ¼, ¼) and 0.01 eV of Gaussian smearing. A model of springs sketched routes for this step, with its possible partners and the sides from which they meet. A learned potential followed those, and proposed 4 routes. The meta-GGA r²SCAN took a single point at each one's top, and relaxed the ends of the lowest 3, with all atoms free in a fixed lattice. It ran a climbing-image nudged elastic band of five inner images on 1 of them. The screened hybrid HSE06 then relaxed that route's ends and band again. The values in the double range-separated hybrid HISS are single points on HSE06's structures. A charge's periodic images are removed by this study's own solution of Komsa and Pasquarello's model for layered dielectrics. A band edge is the bulk's in the same functional, lined up by the potential in its layer. Every functional's start, top and end were solved with a search for lower electronic states. This is one step at one site of one model, and another mechanism can be lower. The energies have no vibrations, tunnelling or temperature.", "known_errors": "Against 10 measured activation energies of H₂'s reaction with dangling bonds and of the H's loss, with zero-point terms, HSE06 was 0.35 eV off on average (16% of their size). That missed our marks, but beat predicting no change between like cases. The others' mean misses were: HISS 0.36 eV (17%), r²SCAN 0.39 eV (18%). At the Si and Ge of a channel, its barriers counted from H₂ in the gas were on average 0.33 eV too low (21%), and its energies to free an H atom 0.48 eV too high (18%). Some of the measured barriers count from H₂ dissolved in the oxide, which could move that first error by 0.1 eV (6%) either way. Those are all in Si, SiGe, SiC or SiO₂, and no other material's, passivant's or step's energy was checked. This stack's HSE06 barrier for holes from 4H-SiC into amorphous Al₂O₃, at its (0001) face, is 0.25 eV (14%) under one laboratory's measurement. This stack's HSE06 barrier for electrons from 4H-SiC into amorphous Al₂O₃, at its (0001) face, is 0.89 eV (57%) under one laboratory's measurement. In 162 cases drawn at random, a wider search from another seed found a top over 0.1 eV lower in r²SCAN for 11, by up to 1.05 eV (65% of its barrier). In 124 cases, VASP's r²SCAN barrier on the same structures differed by 0.01 eV on average (0.9%). A site alone was relaxed once from the clean stack's structure, with no search for lower forms. ", "conventions": "The reaction energy is the end's less the start's. Each is this route's own local minimum, with the reactants or the products side by side, and their lowest form can lie well under it. Atoms keep their numbers in the clean stack, but for added ones and the site's own H, which follow those, and z runs across the layers. Each near atom is given in one periodic image, so a bond may cross the cell's edge. An IAO charge is an atom's charge in our DFT code's intrinsic atomic orbitals. This thin cell's gap is wider than the bulk's, so it can hold a carrier on atoms that it would leave in a thick layer.", "bonds_in_HSE06": {"broken": ["Si143–H286", "O162–H287"], "formed": ["H286–H287"]}, "barrier_eV": {"HSE06": 1.66, "HISS": 1.8, "r²SCAN": 1.56}, "reverse_barrier_eV": {"HSE06": 0.05, "HISS": 0.09, "r²SCAN": 0.04}, "reaction_energy_eV": {"HSE06": 1.61, "HISS": 1.71, "r²SCAN": 1.52}, "eV over the neutral dangling bond alone, H₂ in the gas and a hole at the valence edge of 4H-SiC": {"start": {"HSE06": -3.36, "HISS": -3.81, "r²SCAN": -2.8}, "top": {"HSE06": -1.7, "HISS": -2.01, "r²SCAN": -1.25}, "end": {"HSE06": -1.74, "HISS": -2.1, "r²SCAN": -1.29}}, "agreement_of_the_functionals": {"spread_of_the_barrier": "0.24 eV, or 14% of HSE06's barrier", "all_give_the_reaction_energy_one_sign": true}, "paths": {"HSE06": {"distance_along_it_angstrom": [0.0, 0.65, 1.28, 2.09, 2.73, 3.38, 4.24], "uncorrected_energy_eV": [0.0, 0.07, 0.09, 0.23, 0.53, 1.67, 1.63], "lengths_angstrom": {"Si143–H286": [1.49, 1.49, 1.49, 1.5, 1.52, 1.84, 2.12], "O162–H287": [0.97, 0.96, 0.97, 0.97, 1.0, 1.7, 2.45], "H286–H287": [3.76, 3.32, 2.72, 2.06, 1.48, 0.83, 0.77]}}, "r²SCAN": {"distance_along_it_angstrom": [0.0, 0.68, 1.3, 1.93, 2.62, 3.22, 4.06], "uncorrected_energy_eV": [0.0, 0.09, 0.12, 0.24, 0.64, 1.57, 1.54], "lengths_angstrom": {"Si143–H286": [1.49, 1.5, 1.5, 1.5, 1.55, 1.87, 2.17], "O162–H287": [0.97, 0.97, 0.97, 0.97, 1.03, 1.74, 2.45], "H286–H287": [3.77, 3.2, 2.58, 2.06, 1.39, 0.83, 0.76]}}}, "hydrogen's_vibrations_in_r²SCAN": {"moving_atoms_with_all_others_held": ["H286", "H287"], "harmonic_modes_per_cm": {"start": [528, 792, 812, 1061, 2117, 3502], "top": [213, 492, 750, 847, 1134, 3066], "end": [228, 326, 380, 479, 680, 4078]}, "note": "The top's unstable mode needs atoms that are held here, so it isn't among these, and the top's zero-point term keeps a mode too many.", "zero_point_energy_to_add_eV": {"barrier": {"H": -0.143, "D": -0.101}, "reverse_barrier": {"H": 0.021, "D": 0.015}, "reaction_energy": {"H": -0.164, "D": -0.116}}}, "rates": {"about": "Estimates as (kT/h) exp(−barrier/kT), with any zero-point term above, and with no entropy or tunnelling. They are for atoms that already lie as at that end, so the supply of a reactant isn't in them. A barrier under 0.15 eV has none, nor has a path with no top between its ends, or an end that is held or that lies over a dip. The isotope ratio is from the harmonic partition functions of the modes above. An error of 0.1 eV is a factor of 18 at 125 °C, and of 6 at 400 °C.", "forward at 125 °C": {"log10_per_second": {"HSE06": -6.3, "HISS": -8.1, "r²SCAN": -5.0}, "spread_in_decades": 3.1, "rate_over_that_with_D_for_every_moving_H": 2.6}, "forward at 400 °C": {"log10_per_second": {"HSE06": 1.8, "HISS": 0.7, "r²SCAN": 2.5}, "spread_in_decades": 1.8, "rate_over_that_with_D_for_every_moving_H": 1.6}}, "electrons_in_HSE06": {"gap of 4H-SiC, eV": 3.13, "start": {"iao_charges": {"H286": -0.13, "H287": 0.41, "Si143": 0.94, "O162": -0.74}}, "top": {"iao_charges": {"H286": -0.06, "H287": 0.2, "Si143": 1.14, "O162": -0.88}, "localised orbitals over the valence edge of 4H-SiC": [{"eV": 3.18, "spin": "both", "filling": 0.0, "largest_shares": {"Si143": 0.14, "H286": 0.07, "H287": 0.07, "C126": 0.04}}]}, "end": {"iao_charges": {"H286": 0.03, "H287": 0.1, "Si143": 1.18, "O162": -0.92}, "localised orbitals over the valence edge of 4H-SiC": [{"eV": 3.11, "spin": "both", "filling": 0.0, "largest_shares": {"Si143": 0.17, "H286": 0.05, "H287": 0.05, "Si111": 0.03}}]}}, "ends_in_HSE06": {"start": [{"atom": "H286", "bonds_angstrom": {"Si143": 1.492}}, {"atom": "H287", "bonds_angstrom": {"O162": 0.971}}, {"atom": "Si143", "bonds_angstrom": {"H286": 1.492, "C131": 1.877, "C127": 1.879, "C126": 1.88}, "bond_angles_degrees": [108.1, 108.4, 109.1, 110.1, 110.2, 110.8]}, {"atom": "O162", "bonds_angstrom": {"H287": 0.971, "Si147": 1.732, "Al175": 1.926}, "bond_angles_degrees": [110.5, 111.3, 123.0]}], "end": [{"atom": "H286", "bonds_angstrom": {"H287": 0.767}}, {"atom": "H287", "bonds_angstrom": {"H286": 0.767}}, {"atom": "Si143", "bonds_angstrom": {"C131": 1.8, "C127": 1.819, "C126": 1.821}, "bond_angles_degrees": [116.5, 118.0, 119.3]}, {"atom": "O162", "bonds_angstrom": {"Si147": 1.605, "Al175": 1.774}, "bond_angles_degrees": [126.4]}]}, "near_atoms_in_HSE06_angstrom": {"start": {"H287": [1.28, 2.29, 0.41], "H286": [-0.8, -0.79, -0.13], "O162": [1.37, 1.4, 0.03], "Si143": [-0.8, -0.78, -1.62], "C131": [0.91, -0.28, -2.22], "Si147": [1.33, 1.44, -1.7], "O161": [2.35, -1.16, 0.07], "Al175": [2.66, 0.37, 1.03], "O159": [-1.77, 2.23, 0.04], "C127": [-2.1, 0.44, -2.21], "C132": [0.03, 2.65, -2.23], "C126": [-1.21, -2.52, -2.22], "O154": [-3.71, -0.13, 0.07], "Al274": [-2.97, -1.6, 1.39], "O257": [-1.59, -2.62, 2.18], "O157": [0.09, -3.83, 0.04], "O153": [-2.75, -2.99, 0.08], "Al197": [-1.32, 3.81, 0.91], "O205": [3.13, 1.9, 2.03], "C135": [3.03, 1.94, -2.25], "O164": [4.19, 0.89, 0.05], "Si116": [0.91, -0.29, -4.12], "O211": [-0.37, 3.42, 2.55], "O156": [0.22, 4.3, 0.03], "Si112": [-2.09, 0.44, -4.11], "Si141": [0.43, 4.38, -1.6], "C98": [-0.8, -0.78, -4.74], "Si111": [-1.22, -2.51, -4.12], "O165": [3.5, 3.71, -0.02]}, "top, those over 0.1 Å from the start": {"H287": [0.0, 0.0, 0.0], "H286": [-0.6, -0.58, -0.03], "O162": [1.25, 1.15, 0.01], "Si143": [-0.74, -0.75, -1.86], "Si147": [1.34, 1.43, -1.6], "O161": [2.41, -1.28, 0.08], "O156": [0.22, 4.45, 0.05]}, "end, those over 0.1 Å from the start": {"H287": [-0.52, -0.33, 0.16], "H286": [-0.59, -1.09, 0.14], "O162": [1.34, 1.26, 0.03], "Si143": [-0.76, -0.77, -1.96], "Si147": [1.34, 1.45, -1.57], "O161": [2.41, -1.26, 0.09], "Al175": [2.56, 0.43, 0.99], "O156": [0.22, 4.45, 0.05]}}, "run_times": ["r²SCAN relaxation in our DFT code (285 atoms): 49 s on 16 vCPUs (AMD EPYC).", "r²SCAN single point with a search for lower states in our DFT code, 5 runs (284 to 286 atoms): 80 to 351 s each on 16 vCPUs (AMD EPYC, Intel Xeon).", "sketches of the reaction's routes from a model of springs: 5 s on 2 vCPUs (AMD EPYC).", "searches for saddles and their ends with a learned potential, and not DFT (286 atoms): 27 s on one shared H100.", "r²SCAN single point in our DFT code, 4 runs (286 atoms): 37 to 59 s each on 16 vCPUs (AMD EPYC, Intel Xeon).", "r²SCAN relaxation of a reaction's end in our DFT code, 7 runs (284 to 286 atoms): 109 to 312 s each on 16 vCPUs (AMD EPYC, Intel Xeon).", "r²SCAN elastic band in our DFT code (286 atoms): 1,557 s on 16 vCPUs (Intel Xeon).", "HSE06 relaxation in our DFT code (285 atoms): 221 s on 16 vCPUs (AMD EPYC).", "HSE06 single point with a search for lower states in our DFT code, 2 runs (284 to 285 atoms): 29 to 33 s each on one H200.", "HSE06 relaxation of a reaction's end in our DFT code (286 atoms): 271 s on 16 vCPUs (Intel Xeon).", "HSE06 relaxation of a reaction's end in our DFT code (286 atoms): 14 s on one H100.", "HSE06 elastic band in our DFT code (286 atoms): 114 s on one H100.", "HSE06 single point with a search for lower states in our DFT code, 3 runs (286 atoms): 29 to 39 s each on one H100.", "HSE06 relaxation of a reaction's end in our DFT code (284 atoms): 20 s on one H200.", "HISS single point with a search for lower states in our DFT code, 4 runs (284 to 286 atoms): 44 to 95 s each on one H100.", "HISS single point with a search for lower states in our DFT code (285 atoms): 75 s on one H200.", "r²SCAN displacements of hydrogen in our DFT code, 3 runs (286 atoms): 528 to 674 s each on 16 vCPUs (Intel Xeon)."]}